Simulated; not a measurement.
{"formula": "Ba3Bi2(PO4)4", "space_group": "C2/c", "property": "surface energy and band edges", "of": {"face": "(1 1 0)", "termination": "half a plane of O, with BiO at 0.55 Å, PO at 1.15 Å, half a plane of O at 1.59 Å and O at 1.70 Å beneath it as cut"}, "method": {"name": "r²SCAN on a slab", "program": "dft"}, "notes": ["The cut isn't flat, but goes round some atoms.", "The slab is bare and stoichiometric. A learned potential (PET-OMat) chose its cut and starting positions, from which r²SCAN relaxed it, with its middle held.", "The values leave out spin–orbit coupling.", "The remaining notes are on the crystal's structure and ground state.", "With spin–orbit coupling a gap in r²SCAN is usually too narrow, so it needn't be nearer the real one than the gap without."], "caution": "Some of these results are doubtful; see the notes after them.", "structure": {"cell": {"a": 20.474, "b": 8.804, "c": 8.739, "beta": 109.99}, "sites": [["Ba", "4e", 0, 0.0548, 0.25], ["Ba", "8f", 0.2166, 0.0622, 0.7744], ["Bi", "8f", 0.0812, 0.4418, 0.6843], ["P", "8f", 0.1112, 0.2127, 0.9876], ["P", "8f", 0.1447, 0.3061, 0.4508], ["O", "8f", 0.0651, 0.319, 0.4031], ["O", "8f", 0.0737, 0.0889, 0.0467], ["O", "8f", 0.0795, 0.3736, -0.0034], ["O", "8f", 0.0949, 0.1934, 0.7987], ["O", "8f", 0.1695, 0.4263, 0.3517], ["O", "8f", 0.1733, 0.358, 0.6347], ["O", "8f", 0.1708, 0.1485, 0.4386], ["O", "8f", 0.1896, 0.2079, 0.0731]], "relaxed_in": "r²SCAN", "starting_structure": "a measured one from the Crystallography Open Database", "slab": {"atoms": 150, "thickness_A": 24.0, "surface_cell": {"a": 8.74, "b": 11.14, "gamma": 108.3}}}, "values": {"surface_energy_J_per_m2": null, "ionisation_energy_eV": null, "electron_affinity_eV": null}, "ground_state": {"method": "r²SCAN", "program": "dft", "energy_above_hull_meV_per_atom": 0, "magnetic_order": "none"}, "notes_on_the_results": {"notes": ["More than 3.5 Å below the face, neighbouring atoms move 0.7 Å against each other as the slab relaxes, so it may no longer be a piece of this crystal. So its figures are unreliable, and none is given as a value.", "The cut breaks 8.7 Bi–O (2.23 to 2.30 Å) and 6.5 Ba–O (2.78 to 2.90 Å) bonds per nm², besides 4.3 Bi–O (2.94 Å) contacts, for the two new faces together.", "The remaining notes are on the crystal's structure and ground state.", "The ground state's band edges weren't searched for again with spin–orbit coupling, so its gap with that may be too wide.", "Without spin–orbit coupling, a wide gap in r²SCAN of an oxide of Bi is typically within about 10% of the measured edge of absorption."], "on_the_method": {"known_error": "None applies, since it gives no value."}}, "run_times": {"this_property": ["The learned potential PET-OMat, first guess at the structure, which DFT may not use (50 atoms): 12 s on 4 vCPUs (AMD EPYC).", "The learned potential PET-OMat, screening and relaxations of candidate slabs, 4 runs: from 4.5 min (at most 128 atoms, 1 face) to 19 min (at most 200 atoms, 6 faces) on 16 vCPUs (AMD EPYC), summing to 41 min.", "r²SCAN relaxation in a fixed cell, 10 runs (4 k-points, cell with vacuum): from 48 s (100 atoms, 8 steps) to 3.4 min (150 atoms, 17 steps) on 16 vCPUs (AMD EPYC), summing to 16 min.", "r²SCAN single point, 17 runs: from 12 s (50 atoms, 18 k-points) to 1.9 min (150 atoms, 6 k-points, cell with vacuum) on 16 vCPUs (AMD EPYC), summing to 14 min.", "r²SCAN single point with band energies, 6 runs: from 11 s (50 atoms, 12 k-points, bands at 1 k-point) to 3.8 min (150 atoms, 6 k-points, bands at 17 k-points, cell with vacuum) on 16 vCPUs (AMD EPYC), summing to 18 min.", "r²SCAN single point with band energies (50 atoms, 9 k-points, bands at 1 k-point): 26 s on 4 vCPUs (AMD EPYC).", "HSE06 single point with band energies (50 atoms, 9 k-points, bands at 2 k-points): 29 s on 16 vCPUs (AMD EPYC).", "HSE06 single point, 4 runs (100 atoms, 4 k-points, cell with vacuum): 2.0 to 3.5 min each on 16 vCPUs (AMD EPYC), summing to 12 min.", "Together these used 27 vCPU-hours.", "These runs were for 5 cuts of its faces together."]}}